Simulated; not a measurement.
{"formula": "Cs6Br5", "space_group": "C2/m", "property": "electric field gradients and quadrupole couplings", "method": {"name": "r²SCAN+rVV10", "program": "dft", "known_error": "In our tests on 74 crystals, none a known magnet or with a U, 83 quadrupole couplings lay typically 10% from the measured ones, but small ones can be far off, and in four salts with nearly degenerate d orbitals Fe's Mössbauer splittings were mostly 1.6 to 3 times too large."}, "notes": ["The gradients are for atoms at rest. Vzz is the tensor's principal value of largest size. A coupling is the size of eQVzz/h, for the isotope's tabulated quadrupole moment Q (Stone, IAEA, INDC(NDS)-0833, 2021). A site's number counts its element's sites in the structure's order.", "The gradients are those of the magnetic state, whose order, uneven filling of the orbitals or slight distortion can give a site a gradient or an asymmetry that the structure's symmetry forbids. Where it makes a site's atoms differ, the largest is given. An NQR line leaves out the hyperfine field of that order, which would split it.", "The remaining notes are on the crystal's structure and ground state.", "r²SCAN+rVV10 can choose the wrong magnetic order, or give one to a crystal that really has none."], "caution": "The crystal's structure or ground state is in some doubt; see the notes after the results.", "values": {"sites": {"Cs1": {"Vzz_1e21_V_per_m2": 2.74, "asymmetry": 0.01, "isotope": "133Cs", "quadrupole_coupling_size_MHz": 0.227, "highest_NQR_line_MHz": 0.049}, "Cs2": {"Vzz_1e21_V_per_m2": 2.73, "asymmetry": 0.02, "isotope": "133Cs", "quadrupole_coupling_size_MHz": 0.226, "highest_NQR_line_MHz": 0.049}, "Br1": {"Vzz_1e21_V_per_m2": -0.21, "asymmetry": 0.74, "Vzz_axis": "at 86° to its shortest bond (to Cs)", "isotope": "79Br", "quadrupole_coupling_size_MHz": 1.6, "highest_NQR_line_MHz": 0.87}, "Br2": {"Vzz_1e21_V_per_m2": -0.142, "asymmetry": 0.2, "Vzz_axis": "at 71° to its shortest bond (to Cs)", "isotope": "79Br", "quadrupole_coupling_size_MHz": 1.06, "highest_NQR_line_MHz": 0.532}, "Br3": {"Vzz_1e21_V_per_m2": 0.143, "asymmetry": 0.03, "Vzz_axis": "at 53° to its shortest bond (to Cs)", "isotope": "79Br", "quadrupole_coupling_size_MHz": 1.07, "highest_NQR_line_MHz": 0.534}}}, "structure": {"cell": {"a": 8.867, "b": 15.355, "c": 8.867, "beta": 109.5}, "sites": [["Cs", "4i", 0.25, 0, 0.7508], ["Cs", "8j", 0.2502, 0.1666, 0.2503], ["Br", "2a", 0, 0, 0], ["Br", "4g", 0, 0.3325, 0], ["Br", "4h", 0, 0.1665, 0.5]], "relaxed_in": "r²SCAN+rVV10", "starting_structure": "a calculated one from the Alexandria database"}, "ground_state": {"method": "r²SCAN+rVV10", "program": "dft", "energy_above_hull_meV_per_atom": 55, "magnetic_order": "ferromagnetic", "kind_of_order_is_decided_in_this_method": false}, "notes_on_the_results": {"notes": ["By Löwdin's projections, Br1's p orbital along the axis of Vzz holds 1.82 electrons, and the two across it 1.82 each on average; Br2's p orbital along the axis of Vzz holds 1.82 electrons, and the two across it 1.82 each on average; Br3's p orbital along the axis of Vzz holds 1.82 electrons, and the two across it 1.82 each on average. These counts move charge from anions to cations, so they compare only between sites with like neighbours, and to about 0.03 electron. In our tests an imbalance of under 0.2 electron followed the gradient poorly.", "The remaining notes are on the crystal's structure and ground state.", "The magnetic order is undecided, since a rougher run with opposed spins, which are slight within the atomic spheres, ended near or below parallel spins and wasn't followed up.", "In r²SCAN+rVV10, a gap as narrow as this crystal's is often half the real one, or less."]}, "run_times": {"this_property": ["r²SCAN+rVV10 single point with electric field gradients (11 atoms, 84 k-points, spin-polarised): 33 s on 16 vCPUs (AMD EPYC).", "r²SCAN+rVV10 single point (11 atoms, 84 k-points, spin-polarised): 27 s on 16 vCPUs (AMD EPYC).", "Together these used 16 vCPU-minutes."]}}